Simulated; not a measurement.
{"formula": "Rh4SnSb", "space_group": "Cmcm", "property": "Bader charges", "method": {"name": "r²SCAN, with Bader's analysis of the density", "program": "our DFT code", "known_error": "In our tests on over 100 crystals, our DFT code's and VASP's mean charges of an element differed by 0.01 e in the median, and by about 0.3 e at most, in perchlorates, where our DFT code's match a calculation with all the electrons."}, "notes": ["Sites are numbered by element in the order of the structure's list, and are given only where an element's atoms differ by 0.05 e or more.", "A Bader charge is not an oxidation state: in a salt it's usually smaller, and in an alloy it also counts how the atoms share the space.", "Our own script averages the atoms' charges, and gives any maximum of the density on a bond between two like atoms of a non-metal or metalloid to those atoms.", "Electrons between the atoms, as in an electride, count as an atom's unless the density has a maximum there.", "The values leave out spin–orbit coupling."], "values": {"mean_charges_e": {"Rh": -0.37, "Sn": 0.86, "Sb": 0.64}, "charges_of_unlike_sites_e": {"Rh1": -0.38, "Rh2": -0.33, "Rh3": -0.39}, "mean_basin_volumes_Å3": {"Rh": 16.1, "Sn": 14.7, "Sb": 16.4}}, "structure": {"cell": {"a": 4.03, "b": 12.91, "c": 7.344}, "sites": [["Rh", "4a", 0, 0, 0], ["Rh", "4c", 0, 0.156, 0.25], ["Rh", "8f", 0, 0.3407, 0.0355], ["Sn", "4c", 0, 0.5168, 0.25], ["Sb", "4c", 0, 0.7979, 0.25]], "relaxed_in": "r²SCAN", "starting_structure": "a calculated one from the Alexandria database"}, "ground_state": {"method": "r²SCAN", "program": "our DFT code", "energy_above_hull_meV_per_atom": 36, "magnetic_order": "none"}, "run_times": {"this_property": ["Our DFT code, r²SCAN single point with Bader charges (12 atoms, 480 k-points): 17 s on 16 vCPUs (AMD EPYC)."]}}